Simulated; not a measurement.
{"formula": "HgCdO2", "space_group": "C2/m", "property": "point defect", "of": {"defect": "Li on Hg's site"}, "method": {"name": "HSE06 supercell at one k-point, with the atoms relaxed from where r²SCAN left them after a search in PBEsol, and corrected for its size, with r²SCAN's changes of energy in a larger supercell of 128 atoms", "program": "VASP 6.6.1, with our DFT code for the band gap and the permittivities, and pydefect 0.10.1 for the correction", "known_error": "Only two deep acceptors' levels were checked, which were 0.06 and 0.13 eV deeper than measured; those tests had no larger supercell and no relaxation in the hybrid."}, "notes": ["Charges from +3 to −1 were calculated, in a supercell of 64 atoms whose images lie 10.5 Å apart. There, at one mean-value k-point, away from Γ, VASP relaxed 25 defect structures with PBEsol, and then, with r²SCAN, the best at each charge that the defect held. A relaxation stops, often at its first step in the second functional, once it is predicted to gain under 4 meV more in the first or 8 meV in the second, and that gain is counted. One that runs out of steps may have up to 50 meV left. The size correction (after Kumagai and Oba) uses a static permittivity of 7.7 to 10.9 by axis.", "Only the nearest neighbours are listed, so longer bonds may be left out.", "The remaining notes are on the crystal's structure and ground state.", "The gap of an oxide of Zn, Cd, In or tetravalent Sn in r²SCAN is often half the real one."], "caution": "Some of these results are doubtful; see the notes after them.", "values": {"host_band_gap_eV": 1.99, "stable_charges": null, "transition_levels": [{"charges": "+2/-1", "above_valence_band_eV": null, "below_conduction_band_eV": null}]}, "structure": {"cell": {"a": 6.036, "b": 3.473, "c": 6.241, "beta": 99.71}, "sites": [["Hg", "2a", 0, 0, 0], ["Cd", "2d", 0, 0.5, 0.5], ["O", "4i", 0.1336, 0, 0.3123]], "relaxed_in": "r²SCAN", "starting_structure": "a calculated one from the Materials Project"}, "ground_state": {"method": "r²SCAN", "program": "our DFT code", "energy_above_hull_meV_per_atom": 0, "magnetic_order": "none"}, "notes_on_the_results": {"notes": ["The perfect crystal gains by a distortion that a defect or a carrier set off in another calculation, so it is probably unstable at 0 K, and these numbers are for the undistorted form.", "VASP then relaxed the perfect cell and five of the defect's structures in HSE06, on the same lattice. The perfect cell's atoms moved by up to 0.01 Å, which gained 0.07 eV, and the defect's structures were given the same moves beforehand. The valence-band top is the perfect cell's highest level, moved by r²SCAN's step from its k-point to the true top. The gap of 1.99 eV is HSE06's by our DFT code on r²SCAN's structure, plus the 0.06 eV by which relaxing widened it at the cell's k-point. These values leave out spin–orbit coupling, which widens the ground state's gap by 0.04 eV.", "The study in r²SCAN has these doubts. The closed shell at a charge of +1 came out unstable beside a stable open one, from whose structure it wasn't started. So a lower form or spin of it may have been missed, and its energy and levels aren't settled. That charge may be the lowest in mid-gap, so the energy there isn't settled. The hybrid started only from its structures, so a level beside a charge of +1 isn't settled here either.", "With r²SCAN, VASP also relaxed the states that are stable or nearly so in a larger supercell, of 128 atoms whose images lie 13.9 Å apart, and corrected them likewise. That changed their energies by +0.06 eV at +2, +0.01 eV at +1, −0.12 eV at 0 and 0.00 eV at −1. HSE06 wasn't run in that cell, and its energies at those charges are given the same changes.", "As the Fermi level rises through the gap, the defect's charge seems to go from +2 to −1. (+2/−1) isn't settled, and came out 0.93 eV above the valence-band top and 1.06 eV below the conduction-band bottom. It takes more than one electron at once (negative U), and there the charge +1 lies 0.18 eV higher and 0 lies 0.16 eV higher.", "Counting from the valence-band top, the study from r²SCAN's energies, in HSE06's gap of 1.93 eV on r²SCAN's structure, has (+2/−1) at 0.73 eV. Not all of that study's levels are settled.", "At a charge of −1, it has 2 O at 1.82 Å, where Hg had 2 O at 1.97 Å. At a charge of +2, with one unpaired electron and 95% of the atoms' spin on two O, it has 3 O at 1.92 Å, where Hg had 2 O at 1.97 Å (of which 1 O is now 3.07 Å away), and lies 1.9 Å off the site, and one O atom has moved 2.4 Å towards the defect's site, and two O have formed a bond of 1.31 Å.", "The defect's own relaxation in HSE06 gained 0.22 eV at +3, 0.02 eV at +2, 0.02 eV at +1, 0.15 eV at 0 and 0.01 eV at −1.", "The following capture's numbers are only for information, and aren't settled, since one of its two states isn't counted as stable. At a charge of 0 the defect can capture an electron from the conduction-band bottom, which frees 1.22 eV. The atoms then move, by 3.9 amu^½ Å in mass-weighted distance, and give 0.85 eV to phonons, so the emission peaks at 0.37 eV. Of that relaxation, 0.21 eV is the correction for the cell's size, mostly for the ions' polarisation beyond it. The motion and its forces are only those within the cell. By the forces that set off that motion, the phonons' mean energy is 39 meV, and so the Huang–Rhys factor is 22. That makes the band 0.43 eV wide at half its height in the cold, and 0.54 eV at 300 K. The two states' parabolas cross 0.04 eV up, which is the classical barrier to capture without light. Any error in HSE06's gap passes into these energies. This capture is at the level (0/−1), 0.77 eV above the valence-band top and 1.22 eV below the conduction-band bottom. That isn't among the levels above, since the state at a charge of 0 misses being stable by 0.16 eV where it comes nearest. In that state, with one unpaired electron and 81% of the atoms' spin on one O, it has 2 O at 1.74 to 1.90 Å, where Hg had 2 O at 1.97 Å."]}, "run_times": {"this_property": ["Our DFT code, r²SCAN single point (4 atoms, 147 k-points): 7 s on 4 vCPUs (AMD EPYC).", "Our DFT code, HSE06 single point (4 atoms, 256 k-points): 23 s on 16 vCPUs (AMD EPYC).", "Our DFT code, r²SCAN single point with band energies (4 atoms, 288 k-points, bands at 4 k-points): 6 s on 4 vCPUs (AMD EPYC).", "Our DFT code, r²SCAN DFPT Γ-point phonons, permittivity and Born charges with their ground state (4 atoms, 324 k-points, further k-points of its own for the field's response): 33 s on 16 vCPUs (Intel Xeon).", "pydefect, finite-size charge corrections, 38 runs: 2 to 4 s each on 4 vCPUs, summing to 95 s.", "Its runs, timed or not, include those on the perfect crystal, and the semilocal search for the defect's structures."]}}